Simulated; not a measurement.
{"property": "core-level binding energies and their shifts (XPS)", "surface": "Mo(110), with half a layer of O in threefold hollows (2×1)", "species": "butanal (butanal), adsorbed whole. Its O is bonded to 2 Mo of the surface; 1 of its C is bonded to 2 Mo of the surface.", "structure_from": "r²SCAN+rVV10 in our DFT code relaxed it, after a search with a learned potential. It's the lowest structure found in which the adsorbate stays whole, and its reactions, which may lead lower, weren't searched for. In that functional it lies at -1.69 eV from the clean slab and the free adsorbate.", "series": ["Core levels after adsorption of aldehydes and ketones on Mo(110), with half a layer of O in threefold hollows (2×1), changing the groups on the carbonyl", "Core levels after adsorption of butanal on metals with adsorbed O, changing the metal, with its usual cover of O", "Core levels after adsorption of butanal on the metals, nitrides and oxides that meet in selective deposition, changing the surface"], "slab": "The slab was cut from the bulk crystal, with 4 atomic layers. The lowest 2 are held at the bulk's places. Here its cell has 64 Mo, 9 O, 4 C and 8 H in all, on 1.12 nm², which makes 0.89 of the added species per nm². The pattern of O is borrowed from W(110).", "definition": "A binding energy is the energy that takes one electron out of that atom's core shell, with the other electrons relaxed and the nuclei held, as in the main line of an X-ray photoelectron spectrum (XPS). It counts from the Fermi level. For a shift from a gas, the clean face's work function is added. A shift is this line less the other, so that a positive one is a higher binding energy. Its initial-state part is the change in the depth of the shell's Kohn–Sham level without a hole, and its final-state part is the rest, which is negative where the hole is better screened. Satellites, multiplets and vibrations are left out.", "method": "Plane-wave PAW DFT in VASP 6.6.1, in r²SCAN, RPBE and PBEsol, all on that one structure, with a cutoff of 450 eV, real-space projectors, Gaussian smearing of 0.15 eV, a Γ-centred 3×3 mesh, and the Coulomb kernel cut off across the vacuum. The PAW files are Mo_sv, O, C and H. Each energy is the difference of two self-consistent total energies, with and without the hole (ΔSCF). The hole is spherical and has no spin, and the rest of the core is frozen. The runs have no spin. The electron goes to the Fermi level. Our own classical correction, for a charge and its mirror image with the calculated dipole, takes out the repulsion of the hole's periodic images. Charges are Bader's, from critic2, and count the hole's own. They're only a rough guide to a shift, since a hole makes its atom's basin swell, and the border between two atoms of one element moves easily. So a species' gain of Bader electrons overstates what the hole draws from the slab, most of all where its atom is bonded to the surface. A bond here is a distance within about 0.4 Å of the sum of two covalent radii.", "scale": "The calculation gives only differences, so each functional is made to match one measured line of each element, which no shift depends on: O 1s at 539.9 eV in H2O gas (as given by Ozaki et al., 2016); C 1s at 290.84 eV in CH4 gas (as given by Wang and Chong, 2025); Mo 3d5/2 at 227.9 eV from the Fermi level in molybdenum (as given by the X-Ray Data Booklet).", "known_errors": "Our lab check was on faces of metals, clean and with atoms or small molecules. r²SCAN missed 19 measured shifts of the substrate's own top atoms by 0.07 eV on average, or 20% of their mean size (RPBE by 0.06 eV and PBEsol by 0.06 eV), and by 0.1 at most, and had the right sign in 15 of the 15 of 0.2 eV or more. It missed 34 binding energies by 0.20 eV on average, or 0.05% (RPBE by 0.26 eV and PBEsol by 0.27 eV), and by 0.7 at most. In a change of those from one species or surface to another it missed by 0.29 eV, or 23% of the changes' mean size. That met our own marks. It had no case like this one, with such a species on this sort of substrate, so these values' errors may be larger. On the molecules by which we chose the PAW files, r²SCAN's shifts differed on average from those of all-electron PySCF, whose whole core relaxes, by 0.03 eV for O (2%; 8 molecules; 0.05 eV in the final-state part alone), 0.05 eV for C (1%; 10 molecules; 0.03 eV in the final-state part alone) and 0.17 eV for Mo (3%; 4 molecules; 0.04 eV in the final-state part alone). In tests on Al, Cu or Ru, a line moved by 0.02 eV on average and 0.07 at most with the holes twice as far apart, at the same coverage (6 holes, in PBEsol); by 0.01 eV on average and 0.02 at most with a finer k-mesh (6 holes, in PBEsol); by 0.04 eV on average and 0.14 at most with a cutoff of 600 eV and exact projectors (6 holes, in r²SCAN). At the top of a tall species the holes' distance moved one by 0.11 eV. No thicker slab of a metal was tested. No shift of a surface species from a free molecule was checked against measurements, and such a one also has the error of the face's vacuum level. The lines are for this coverage, and include the field of the species in the other cells. In three PBEsol tests outside metals, a quarter of the coverage moved a line by 0.14 to 0.37 eV, or 14 to 27% of the species' change to the vacuum level. A line also depends on its structure: bonds 0.02 Å shorter moved one molecule's Hf 4f by 0.22 eV.", "substrate": {"about": "Its own lines are of a hole in a supercell of 64 atoms of the bulk crystal, at the slab's calculated lattice. The scales' crystals have lattices of their own, so even a pure metal's line can differ a little from the one that sets its scale.", "binding_energy_eV": {"Mo 3d5/2": {"r²SCAN": 227.9, "RPBE": 227.9, "PBEsol": 227.9}}, "clean_face's_work_function_eV": {"r²SCAN": 5.09, "RPBE": 4.9, "PBEsol": 5.16}, "work_function_with_the_species_in_r²SCAN_eV": 4.77}, "lines": [{"line": "O 1s", "atom": "O1", "which_is": "O in butanal, bonded to C, and to 2 Mo of the surface", "atoms_like_it_with_itself": 1, "bond_lengths_ang": {"C": [1.4], "surface Mo": [2.06, 2.21]}, "height_over_the_clean_face's_outermost_heavy_atom_ang": 0.6, "binding_energy_eV": {"r²SCAN": 531.11, "RPBE": 531.18, "PBEsol": 531.38}, "shifts": [{"from": "free butanal's O bonded to C", "eV": {"r²SCAN": -1.99, "RPBE": -2.06, "PBEsol": -1.76}, "initial-state_part_in_r²SCAN_eV": 1.89, "final-state_part_in_r²SCAN_eV": -3.88}], "in_r²SCAN": {"bader_charge_without_and_with_the_hole_e": [-1.09, -0.72], "species'_gain_of_bader_electrons_with_the_hole": 0.68, "correction_for_the_hole's_images_already_included_eV": -0.01}}, {"line": "C 1s", "atom": "C2", "which_is": "C in butanal, bonded to H, O and C, and to 2 Mo of the surface", "atoms_like_it_with_itself": 1, "bond_lengths_ang": {"H": [1.11], "O": [1.4], "C": [1.51], "surface Mo": [2.37, 2.68]}, "height_over_the_clean_face's_outermost_heavy_atom_ang": 0.9, "binding_energy_eV": {"r²SCAN": 284.83, "RPBE": 284.89, "PBEsol": 285.05}, "shifts": [{"from": "free butanal's C bonded to H, O and C", "eV": {"r²SCAN": -3.73, "RPBE": -3.65, "PBEsol": -3.39}, "initial-state_part_in_r²SCAN_eV": 0.44, "final-state_part_in_r²SCAN_eV": -4.17}], "in_r²SCAN": {"bader_charge_without_and_with_the_hole_e": [0.18, -0.63], "species'_gain_of_bader_electrons_with_the_hole": 0.74, "correction_for_the_hole's_images_already_included_eV": -0.01}}, {"line": "C 1s", "atom": "C3", "which_is": "C in butanal, bonded to 2 H and 2 C", "atoms_like_it_with_itself": 2, "bond_lengths_ang": {"H": [1.1, 1.1], "C": [1.52, 1.53]}, "height_over_the_clean_face's_outermost_heavy_atom_ang": 2.5, "binding_energy_eV": {"r²SCAN": 284.35, "RPBE": 284.45, "PBEsol": 284.4}, "shifts": [{"from": "free butanal's C bonded to 2 H and 2 C (the one at 290.87 eV in r²SCAN, 1.52 and 1.52 Å from its heavy neighbours)", "eV": {"r²SCAN": -1.43, "RPBE": -1.48, "PBEsol": -1.38}, "initial-state_part_in_r²SCAN_eV": 0.49, "final-state_part_in_r²SCAN_eV": -1.92}], "in_r²SCAN": {"bader_charge_without_and_with_the_hole_e": [0.06, -1.09], "species'_gain_of_bader_electrons_with_the_hole": 0.37, "range_of_the_like_atoms'_initial-state_shifts_from_this_one_eV": [0.0, 0.08], "correction_for_the_hole's_images_already_included_eV": -0.2}}, {"line": "C 1s", "atom": "C4", "which_is": "C in butanal, bonded to 3 H and C", "atoms_like_it_with_itself": 1, "bond_lengths_ang": {"H": [1.09, 1.09, 1.09], "C": [1.52]}, "height_over_the_clean_face's_outermost_heavy_atom_ang": 3.5, "doubt": "With a hole in every cell the work function is under 2 eV, so the species probably draws too many electrons. In one such test, putting the holes twice as far apart cut those by 30%, and the line by 0.11 eV.", "binding_energy_eV": {"r²SCAN": 284.6, "RPBE": 284.86, "PBEsol": 284.66}, "shifts": [{"from": "free butanal's C bonded to 3 H and C", "eV": {"r²SCAN": -1.09, "RPBE": -0.99, "PBEsol": -1.0}, "initial-state_part_in_r²SCAN_eV": 0.28, "final-state_part_in_r²SCAN_eV": -1.37}], "in_r²SCAN": {"bader_charge_without_and_with_the_hole_e": [-0.02, -1.09], "species'_gain_of_bader_electrons_with_the_hole": 0.31, "correction_for_the_hole's_images_already_included_eV": -0.46}}, {"line": "Mo 3d5/2", "atom": "Mo5", "which_is": "surface Mo bonded to O and 10 Mo, and to O and C of the species", "atoms_like_it_with_itself": 1, "bond_lengths_ang": {"O": [2.09], "Mo": "2.59 to 3.20", "species O": [2.06], "species C": [2.37]}, "height_over_the_clean_face's_outermost_heavy_atom_ang": -1.1, "binding_energy_eV": {"r²SCAN": 228.33, "RPBE": 228.28, "PBEsol": 228.28}, "shifts": [{"from": "the substrate's own line", "eV": {"r²SCAN": 0.43, "RPBE": 0.39, "PBEsol": 0.38}, "initial-state_part_in_r²SCAN_eV": 0.52, "final-state_part_in_r²SCAN_eV": -0.09}], "in_r²SCAN": {"bader_charge_without_and_with_the_hole_e": [0.72, 0.26], "correction_for_the_hole's_images_already_included_eV": 0.0}}, {"line": "Mo 3d5/2", "atom": "Mo6", "which_is": "surface Mo bonded to O and 10 Mo, and to C of the species", "atoms_like_it_with_itself": 1, "bond_lengths_ang": {"O": [2.06], "Mo": "2.60 to 3.25", "species C": [2.68]}, "height_over_the_clean_face's_outermost_heavy_atom_ang": -1.1, "binding_energy_eV": {"r²SCAN": 228.16, "RPBE": 228.1, "PBEsol": 228.1}, "shifts": [{"from": "the substrate's own line", "eV": {"r²SCAN": 0.26, "RPBE": 0.21, "PBEsol": 0.21}, "initial-state_part_in_r²SCAN_eV": 0.38, "final-state_part_in_r²SCAN_eV": -0.12}], "in_r²SCAN": {"bader_charge_without_and_with_the_hole_e": [0.49, 0.05], "correction_for_the_hole's_images_already_included_eV": 0.0}}, {"line": "Mo 3d5/2", "atom": "Mo7", "which_is": "surface Mo bonded to 2 O and 10 Mo, and to O of the species", "atoms_like_it_with_itself": 1, "bond_lengths_ang": {"O": [2.05, 2.08], "Mo": "2.59 to 3.20", "species O": [2.21]}, "height_over_the_clean_face's_outermost_heavy_atom_ang": -1.1, "binding_energy_eV": {"r²SCAN": 228.4, "RPBE": 228.35, "PBEsol": 228.35}, "shifts": [{"from": "the substrate's own line", "eV": {"r²SCAN": 0.5, "RPBE": 0.46, "PBEsol": 0.46}, "initial-state_part_in_r²SCAN_eV": 0.57, "final-state_part_in_r²SCAN_eV": -0.07}], "in_r²SCAN": {"bader_charge_without_and_with_the_hole_e": [0.82, 0.36], "correction_for_the_hole's_images_already_included_eV": 0.0}}], "agreement_of_the_functionals": {"shifts_whose_sign_they_agree_on": 7, "shifts_whose_sign_they_disagree_on": 0, "their_mean_span": "0.14 eV, or 11% of the shifts' mean size"}, "clean_face's_top_atoms'_binding_energies_in_r²SCAN_eV": ["O bonded to 3 Mo, 0.0 Å deep: 530.12", "Mo bonded to 2 O and 10 Mo, 1.1 Å deep: 228.29", "Mo bonded to O and 10 Mo, 1.2 Å deep: 228.05", "Mo bonded to 14 Mo, 3.4 Å deep: 228.01"], "structure": {"about": "In Å, with z along the outward normal. The atoms with lines are numbered, and the rest of the species and the slab's nearest atoms follow.", "cell_ang": [[10.891, 0.0, 0.0], [-3.63, 10.268, 0.0], [0.0, 0.0, 23.0]], "atoms": ["O1 0.00 0.00 0.00", "C2 0.64 -1.22 0.24", "C3 1.92 -2.66 1.84", "C4 3.00 -2.70 2.91", "Mo5 1.16 0.04 -1.70", "Mo6 2.04 -2.41 -1.72", "Mo7 -1.44 0.00 -1.67", "C 1.55 -1.24 1.45", "H 3.24 -3.73 3.19", "H 2.69 -2.16 3.80", "H 3.92 -2.24 2.54", "H 2.27 -3.21 0.96", "H 1.02 -3.19 2.18", "H 2.44 -0.64 1.27", "H 0.99 -0.76 2.27", "H -0.12 -2.02 0.37", "O -2.90 0.96 -0.60", "O 3.57 -1.61 -0.60", "O -2.06 -1.69 -0.63", "O 2.65 0.97 -0.57", "Mo -0.60 -2.60 -1.76", "O -1.09 -4.23 -0.62", "Mo 3.06 -1.25 -3.93", "Mo -2.36 2.56 -1.73", "Mo 0.33 -1.24 -3.98", "Mo 2.95 -5.02 -1.79", "Mo 1.24 -3.81 -3.98", "Mo -0.57 1.31 -3.97", "Mo 2.17 1.33 -3.95", "Mo -2.39 -1.26 -3.96", "O 4.36 -4.20 -0.61", "Mo 0.24 2.70 -1.82", "Mo 4.00 0.02 -1.75", "Mo -4.28 0.11 -1.80", "Mo 4.89 -2.57 -1.75", "Mo 3.08 2.55 -1.74", "Mo -3.42 -2.46 -1.84", "Mo -3.29 1.31 -3.94", "Mo 0.37 -5.14 -1.73", "Mo 3.95 -3.82 -3.94"]}, "run_times": ["the ground state of a slab in VASP, in PBEsol and then RPBE and then r²SCAN (85 atoms): 2,814 s on 16 vCPUs (AMD EPYC).", "a core hole of a slab in VASP, in PBEsol and then RPBE and then r²SCAN, 7 runs (85 atoms): 2,403 to 4,443 s each on 16 vCPUs (AMD EPYC)."]}